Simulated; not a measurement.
{"material": "amorphous Sn₈₀Si₁₂W₈ oxide", "nominal_atomic_percent": {"O": 67.53, "Si": 3.9, "Sn": 25.97, "W": 2.6}, "how_its_cells_were_made": "The learned potential PET-MAD-S 1.6 cooled 6 melts of about 100 atoms (starting temperature 3300 to 3800 K) at 72 to 83 K/ps, with its pressure corrected to DFT's, to 45% of their starting temperature, and then to 300 K in a few ps. VASP, in r²SCAN+rVV10 without spin, then relaxed each glass's atoms and volume at 0 K. Springs kept the hot anions from pairing. So fast a quench leaves more disorder than a real glass has, and the composition may really crystallise or unmix.", "cell": "Number 1 of 6. One cell's values scatter about the glass's.", "atoms_in_the_cell": {"O": 69, "Si": 4, "Sn": 26, "W": 3}, "structure": {"method": "A learned potential's quench, last relaxed in r²SCAN+rVV10 by our DFT code.", "cubic_cell_side_angstrom": 11.007, "positions_angstrom": {"O": [[1.73, 4.91, 3.2], [3.12, 0.41, 5.11], [7.45, 1.32, 0.42], [9.25, 5.73, 10.76], [8.86, 1.06, 2.7], [3.56, 1.32, 10.0], [9.52, 6.49, 8.05], [1.32, 0.84, 3.22], [3.18, 6.95, 3.41], [9.84, 9.02, 6.99], [2.92, 6.38, 8.73], [7.15, 4.71, 9.3], [1.25, 2.94, 10.22], [4.98, 7.23, 5.56], [8.29, 8.99, 4.34], [5.03, 0.52, 1.42], [5.65, 9.91, 4.4], [4.95, 4.85, 2.57], [0.99, 5.62, 10.28], [5.1, 1.83, 6.75], [2.9, 3.2, 4.72], [2.23, 10.65, 0.71], [2.48, 8.72, 10.13], [7.65, 6.07, 3.37], [0.48, 8.08, 4.43], [2.9, 8.8, 5.6], [2.86, 9.8, 3.16], [7.04, 3.33, 7.1], [6.21, 2.27, 9.35], [10.93, 2.98, 1.71], [3.36, 3.31, 7.67], [2.69, 5.63, 5.81], [5.78, 9.62, 10.38], [0.21, 3.35, 4.85], [8.94, 0.52, 7.58], [7.15, 9.22, 6.87], [7.94, 7.76, 0.72], [10.61, 5.87, 1.94], [2.93, 2.55, 1.97], [7.47, 6.08, 6.25], [5.13, 5.55, 7.4], [6.18, 10.99, 8.46], [1.37, 8.11, 1.43], [7.07, 9.96, 2.16], [5.97, 7.92, 2.96], [1.58, 1.85, 6.84], [0.9, 4.65, 7.81], [1.21, 7.67, 7.35], [3.32, 10.91, 7.76], [2.9, 5.24, 0.88], [7.58, 0.68, 5.3], [9.39, 3.0, 10.58], [10.3, 5.75, 5.13], [4.22, 4.37, 9.84], [6.91, 7.42, 9.06], [6.09, 2.4, 3.41], [10.61, 8.39, 9.81], [8.65, 3.68, 4.27], [4.67, 8.48, 7.92], [0.88, 10.8, 8.58], [5.55, 6.42, 0.39], [7.89, 4.19, 1.53], [9.61, 3.8, 6.77], [5.56, 3.34, 0.63], [10.8, 10.87, 5.21], [10.63, 0.39, 10.73], [8.31, 9.46, 9.43], [5.54, 4.76, 4.95], [4.03, 8.7, 1.29]], "Si": [[6.88, 9.18, 3.62], [2.54, 8.97, 0.71], [5.89, 5.95, 6.03], [9.82, 4.16, 5.21]], "Sn": [[8.8, 7.49, 9.78], [9.64, 1.49, 0.99], [5.39, 0.65, 10.34], [1.27, 7.41, 9.37], [2.31, 4.39, 9.2], [5.96, 8.38, 0.94], [1.36, 2.87, 3.19], [1.63, 0.86, 10.06], [4.22, 8.54, 4.06], [7.37, 3.34, 10.75], [8.97, 10.34, 5.71], [6.87, 0.96, 2.39], [10.8, 4.38, 0.23], [3.29, 7.26, 6.93], [5.31, 3.71, 8.18], [1.48, 10.13, 4.65], [6.91, 4.2, 3.44], [1.14, 6.83, 2.94], [8.29, 4.92, 7.66], [7.06, 1.3, 7.11], [10.57, 7.32, 6.29], [10.01, 10.3, 8.84], [3.62, 5.03, 4.07], [1.68, 3.81, 6.27], [8.62, 6.12, 1.7], [3.16, 0.62, 2.25]], "W": [[6.31, 9.04, 8.38], [3.31, 1.23, 6.7], [4.59, 4.93, 0.69]]}}, "density": {"method": "The volume that VASP's r²SCAN+rVV10 gave after the learned potential's quench.", "known_error": "It was 4% from the measured density (root mean square) in 45 oxide glasses and dense films.", "g_per_cm3": 6.04}, "thermal_conductivity": {"method": "Calculated by the harmonic theory of Allen and Feldman, in r²SCAN+rVV10 without spin, by our plane-wave PAW DFT code. That relaxed the cell's atoms again at its volume, to 0.003 eV/Å, and found its force constants by perturbation theory, at 500 eV and Γ. They were interpolated to 4×4×4 wavevectors, with the long-ranged forces of the Born charges. A mode's diffusivity sums its couplings to the others by the heat flux, and we gave that sum's delta function a Gaussian's standard deviation of 1.1 meV, which is four spacings of the lower half of the modes. The modes have Bose–Einstein statistics, and the structure is frozen at every temperature. Anharmonicity, the long free paths of sound waves, any electrons' heat and a film's interfaces are left out.", "known_error": "It usually reads low, and it failed its check on films. For about 55 bulk oxide glasses at room temperature, it gave a median 0.8 of the measured value, and 0.65 to 1.1 for eight in ten. About a quarter of those were measured as diffusivities, which we multiplied by our own heat capacities. For 19 oxide and nitride films the median was 0.8 too, but that range was 0.5 to 1.6, and it predicted the changes between one laboratory's films no better than assuming none. In–Zn and In–Ga–Zn oxides read 0.45 to 0.75, and no oxide of Hf or Zr could be checked. Other temperatures are nearly unchecked, and the cold values can be much lower still, as Si₃N₄'s was at 100 K.", "at_300_k_w_per_m_k": 0.647, "along_x_y_and_z_at_300_k_w_per_m_k": [0.699, 0.616, 0.625], "by_temperature_w_per_m_k": {"100 K": 0.363, "150 K": 0.477, "200 K": 0.554, "250 K": 0.608, "300 K": 0.647, "400 K": 0.695, "500 K": 0.722, "600 K": 0.738}}, "dielectric_response": {"method": "Perturbation theory in r²SCAN+rVV10 by our DFT code, on a shifted 2×2×2 mesh, with the ions' part from the harmonic modes at Γ. One soft mode can dominate that part in a cell.", "known_error": "These weren't themselves checked against measurements. In 356 oxide cells both constants were a median 2% above those of a method in VASP, whose static constant erred by about 25% against measured oxides. That one was 1.6 to 1.8 times too high for five of nine films with much La or Zr, and only 0.4 to 0.6 of the four highest measured constants, those of Nb₂O₅, SrTa₂O₆, LaLuO₃ and a bismuth borate.", "electronic_dielectric_constant": 3.99, "static_dielectric_constant": 13.7, "mean_born_charges_e": {"O": -1.96, "Si": 3.36, "Sn": 4.11, "W": 5.06}}, "run_times": ["r²SCAN+rVV10 relaxation, perturbation theory with a field and Allen–Feldman sums in our DFT code (102 atoms): 741 s on 16 vCPUs (AMD EPYC)."]}